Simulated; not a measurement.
{"formula": "MnP2O7", "space_group": "P-1", "property": "magnetocrystalline anisotropy and orbital moments", "method": {"name": "r²SCAN with spin–orbit coupling, in the projected form, by second variation", "program": "dft", "known_error": "On insulators with first-row d³ or high-spin d⁵ ions in our tests, it missed the measured anisotropy by up to 0.35 meV per magnetic atom. On eight of those in the DFT code, second variation missed by up to 0.13 meV, which was half of that crystal's measured value, and gave the wrong sign for one with a tiny anisotropy. r²SCAN has no unique form for spins that can tilt. On 60 random magnets with small cells, in the DFT code but with older PAW data and coarser k-meshes, the spin–orbit part in its multicollinear form, which we trust less, differed from the projected form's by a median of 21%, and had the other sign for 6. In the projected form, second variation came within 10% of self-consistent runs for 56 of the 58 of those that had both."}, "notes": ["These values belong to the calculated collinear order, which may well not be the real one, and another order would have others.", "The anisotropy is for 0 K, and includes the dipolar energy. We haven't tested the orbital moments against measurements.", "The remaining notes are on the crystal's structure and ground state.", "In our tests on oxides, the gap in r²SCAN with a U missed measured ones by 0.5 eV on average, and was about as often too wide as too narrow.", "r²SCAN+U can choose the wrong magnetic order, or give one to a crystal that really has none."], "caution": "Some of these results are doubtful; see the notes after them.", "values": {"anisotropy_constant_MJ_per_m3": 0.031, "anisotropy_energy_meV_per_magnetic_atom": 0.024, "easy_axis": "[−0.14 1 −0.35]", "hard_axis": "[−0.13 0.86 1]", "direction_is_clear_of_the_known_error": false, "spin_magnetisation_T": 0.29, "orbital_moments_μB": {"spins along [−0.14 1 −0.35]": {"Mn": -0.017}, "spins along [1 0.10 0.03]": {"Mn": -0.017}}}, "structure": {"cell": {"a": 4.831, "b": 6.634, "c": 8.208, "alpha": 113.12, "beta": 89.53, "gamma": 90.6}, "sites": [["Mn", "2i", 0.2454, 0.2762, 0.2378], ["P", "2i", 0.2513, 0.3961, 0.6584], ["P", "2i", 0.2667, 0.0572, 0.8237], ["O", "2i", 0.0535, 0.5441, 0.3116], ["O", "2i", 0.0789, 0.8617, 0.7299], ["O", "2i", 0.3491, 0.3254, 0.4688], ["O", "2i", 0.1533, 0.2178, 0.9998], ["O", "2i", 0.2802, 0.1784, 0.6921], ["O", "2i", 0.436, 0.0086, 0.1632], ["O", "2i", 0.4386, 0.5699, 0.7889]], "relaxed_in": "r²SCAN+U (U = 1.7 eV on Mn)", "starting_structure": "a calculated one from the Materials Project"}, "ground_state": {"method": "r²SCAN+U", "program": "dft", "energy_above_hull_meV_per_atom": 9, "magnetic_order": "ferromagnetic", "kind_of_order_is_decided_in_this_method": false}, "notes_on_the_results": {"notes": ["Spin–orbit coupling is added to the collinear state by second variation. In r²SCAN the spin moments within atomic spheres are Mn 2.46 μB. This calculation leaves out the U, so its moments and gap differ from the ground state's. Without spin–orbit coupling, and on a rough k-mesh, the gap is about 2.5 eV.", "The easiest direction comes out as [−0.14 1 −0.35]. Spins along [1 0.10 0.03] cost 0.0235 meV per magnetic atom more, and along [−0.13 0.86 1], the hardest, 0.0272. The barrier between the first two is K = 0.0311 MJ/m³, to within about 0.0001 from the k-points and their smearing. K is less than semilocal functionals usually miss by in an insulator, so which direction is easier isn't settled.", "In meV per magnetic atom, the energy along [1 0.10 0.03] less that along [−0.14 1 −0.35] is made of +0.0326 from spin–orbit coupling in second variation and −0.0090 from the dipolar fields between the atoms (without a sample's shape). Half the change in each element's spin–orbit energy is Mn +0.0255, P +0.0013, O +0.0060. That splits what two elements cause together equally between them, and would add up to the first part if second order were exact.", "Orbital moments are means over a site's atoms, projected on orthogonalised (Löwdin) atomic orbitals, in second variation, and positive where parallel to the atom's spin.", "The anisotropy field 2|K|/M would be 0.271 T and the hardness 0.68, but no field, magnetic hardness or energy product is given as a value, since K's sign isn't settled.", "The dipolar part is summed over the spin density of the run without spin–orbit coupling. It leaves out each atom's field on itself, taking an atom to be all the points that lie nearest to it. With touching spheres as the atoms, it would be −0.0099 meV per magnetic atom, in place of −0.0090.", "In its projected form, r²SCAN sees the spin density only along the direction that is being tested, so a tilt of the spins away from that direction has no exchange field.", "The finest k-mesh has 360 points, with a smearing of 0.05 eV. The directions are compared by their free energies at that smearing. The PAW data and the cutoff, of 594 eV, are the defaults of the DFT code.", "The remaining notes are on the crystal's structure and ground state.", "The crystal's relaxation moved far from the starting structure.", "The crystal lies 9 meV per atom above another structure of this formula, one from the Materials Project in space group P-1 too but with its atoms arranged differently.", "The magnetic order is undecided, since the lowest states are too close to rank with confidence.", "The gap depends on the order: in r²SCAN+U and on the same k-points, another state, with opposed spins and no net moment, has a gap that is 0.09 eV wider."]}, "run_times": {"this_property": ["r²SCAN single point (20 atoms, 45 k-points, spin-polarised): 24 s on 4 vCPUs (Intel Xeon).", "NumPy and SciPy, dipolar sum over the spin density: 13 s on 4 vCPUs (Intel Xeon).", "r²SCAN single point with force-theorem magnetic anisotropy, continued from the converged state (20 atoms, 45 k-points, 360-point k-mesh for the non-self-consistent bands, spin-polarised): 4.1 min on 4 vCPUs (Intel Xeon).", "Together these used 19 vCPU-minutes."]}}